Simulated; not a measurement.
{"formula": "SrMg2CoH8", "space_group": "P-3m1", "property": "Bader charges", "method": {"name": "r²SCAN, with Bader's analysis of the density", "program": "our DFT code", "known_error": "In our tests on over 100 crystals, our DFT code's and VASP's mean charges of an element differed by 0.01 e in the median, and by about 0.3 e at most, in perchlorates, where our DFT code's match a calculation with all the electrons."}, "notes": ["Sites are numbered by element in the order of the structure's list, and are given only where an element's atoms differ by 0.05 e or more.", "A Bader charge is not an oxidation state: in a salt it's usually smaller, and in an alloy it also counts how the atoms share the space.", "Our own script averages the atoms' charges, and gives any maximum of the density on a bond between two like atoms of a non-metal or metalloid to those atoms.", "Electrons between the atoms, as in an electride, count as an atom's unless the density has a maximum there."], "caution": "The crystal's structure or ground state is in some doubt; see the notes after the results.", "structure": {"cell": {"a": 4.432, "c": 6.651}, "sites": [["Sr", "1a", 0, 0, 0], ["Mg", "2d", "1/3", "2/3", 0.3748], ["Co", "1b", 0, 0, 0.5], ["H", "2d", "1/3", "2/3", 0.0919], ["H", "6i", 0.1631, 0.8369, 0.6409]], "relaxed_in": "r²SCAN", "starting_structure": "a calculated one, made by putting other elements into a structure from the Materials Project or the Crystallography Open Database and relaxing it with the learned potential PET-OMat"}, "values": {"mean_charges_e": {"Sr": 1.52, "Mg": 1.68, "Co": 0.03, "H": -0.61}, "charges_of_unlike_sites_e": {"H1": -0.8, "H2": -0.55}, "mean_basin_volumes_Å3": {"Sr": 18.8, "Mg": 5.4, "Co": 11.4, "H": 9.0}}, "ground_state": {"method": "r²SCAN", "program": "our DFT code", "energy_above_hull_meV_per_atom": 4, "magnetic_order": "antiferromagnetic"}, "notes_on_the_results": {"notes": ["The remaining notes are on the crystal's structure and ground state.", "DFT often gives a metal weak moments that the real one lacks, so this one's may not be real.", "The ground state's Fermi level lies about 1.0 eV above a gap of about 2.1 eV, with 2 electrons between them for every 24 atoms."]}, "run_times": {"this_property": ["Our DFT code, r²SCAN single point with Bader charges, 2 runs (24 atoms, 484 k-points, spin-polarised): 18 to 19 s each on 16 vCPUs (Intel Xeon)."]}}